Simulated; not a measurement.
{"property": "XPS core-level shifts at a defect", "host": "4H-SiC", "formula": "SiC", "space_group": "P6_3mc", "defect": "Be on a site of C", "symbol": "Be_C(+2)", "charge": 2, "series": ["Core-level shifts of Be in 4H-SiC", "Core-level shifts of the host's atoms around a guest on a site of C in 4H-SiC"], "method": "Every value is calculated by DFT, and not measured, in the plane-wave PAW program VASP 6.6.1. The cell has 160 sites, on a lattice from r²SCAN in our DFT code, with one mean-value k-point, a cutoff of 410 eV and the PAW files Be_GW, C and Si_GW. The start is the lowest state of this charge in an earlier search of many sites, shapes and spins, in r²SCAN and HSE06. Its relaxation is in the meta-GGA r²SCAN, as a closed shell. That state's bonds, charges and core levels are used to choose at most three atoms, within 5.5 Å of the defect. On that structure, r²SCAN, the screened hybrid HSE06 and the GGA PBEsol give each one's binding energy as the difference of two total energies (ΔSCF), without and with a whole core hole. Its electron leaves the cell, the valence electrons relax, and the atoms and the other core electrons are held. The hole has no spin, and there is no spin–orbit coupling. Such an energy holds a constant of the PAW file, so only its shift is given, from a reference in the same supercell. Our own code aligns each cell with the perfect one by its far atoms' core levels, and takes out the potential of a charged defect's images, as Kumagai and Oba's point charges (Phys. Rev. B 89, 195205) in the crystal's calculated static permittivity. Bader charges are from critic2, with the smooth valence density summed in the whole density's basins, so they can differ from all-electron ones. The warm-ups start from neutral atoms' density, which in a charged cell draws a harmless warning from VASP's mixer (BRMIX).", "definitions": "A positive shift is to a higher binding energy. It's that between two peaks of one sample, with one Fermi level, in the limit of few defects. A defect that moves the Fermi level also moves all the peaks together, which isn't counted. A charged defect's own potential is counted, with no screening by free carriers or by a nearby defect of the other sign. The initial-state part is from the Kohn–Sham core level in the ground state, and the screening part is the rest, which is negative where the electrons screen the hole better than at the reference. The final state is the one that an SCF with a closed shell reached, and there are no satellites, widths or intensities. Few atoms lie beside a dilute defect, so a shift doesn't show that its peak could be seen. A small v is a vacancy.", "lab_check": "This method missed its lab check, whose mark was a mean miss of 25%. On 36 shifts of a host's atom with one or two known bonds changed, r²SCAN's mean miss was 0.63 eV, or 56% of the measured shifts' mean size (59% in HSE06 and 52% in PBEsol). Of the 34 that were measured at 0.3 eV or more, it gave 33 the right sign and 1 almost no shift, but it gave the smaller shift of Si–H in silicon the wrong sign. All are lines of O, C, Si, Ge or As, so no metal's line was checked, and none was measured at a lone defect in a bulk crystal. They are of the same bond at a surface, at an interface or in a film, where its strain, screening and charge differ. Our shift was too large in 13 of the 14 where our defect was charged (mostly O–H), and too small in 15 of the 22 where it was neutral. On 6 shifts between two forms of a guest, mostly in heavily doped or implanted samples, r²SCAN's mean miss was 2.55 eV (89%), with every sign right. Most of that miss is from two shifts in SiO₂ between forms of opposite charge, which it made about 2.5 times too large.", "known_error": "In our tests in r²SCAN, a cell about twice as large moved 35 shifts at 16 charged defects by a mean 0.02 eV (1.5% of their mean size) and at most 0.08, and 12 shifts at 6 neutral ones by a mean 0.04 eV (6%) and at most 0.15, at a deep defect in silicon. A cutoff of 600 eV with harder PAW files for the light elements moved 20 shifts by a mean 0.01 eV (0.7%). Like atoms' core levels in the perfect cells differ by up to 0.04 eV, and mostly by under 0.01, so a shift of under 0.1 eV means little. Searching 47 defects again, with three times the random moves, found a state that was over 0.1 eV lower at 5 of their 154 stable charges (3%), all in oxides.", "notes": ["For Be 1s, r²SCAN's initial-state shifts are rough, and so are its screening parts. The whole shifts aren't affected.", "In our tests on a few gas molecules, the frozen core of this PAW file for Si made Si 2p shifts about 10% larger than all-electron ΔSCF's in PySCF with bonds to F or Cl, and about 20% with bonds to O."], "lines": [{"line": "Be 1s", "atom": "Be1", "which": "the defect's own Be", "neighbours_in_r²SCAN": "3 C at 1.83 to 1.84 Å and 6 Si at 2.20 to 2.44 Å", "Bader_charge_in_r²SCAN_e": 1.52, "against": "the line of Be_Si(-2) in the same crystal", "shift_eV": {"r²SCAN": 3.64, "HSE06": 3.74, "PBEsol": 3.5}, "agreement_between_methods": "The three methods agree on the sign. They span 0.24 eV, or 7% of their mean size.", "alignment_and_images_included_in_r²SCAN_eV": 1.4, "reference_sites_in_r²SCAN": [{"neighbours": "4 C at 1.90 to 1.91 Å", "Bader_charge_e": 1.64}]}, {"line": "Si 2p", "atom": "Si2", "which": "the Si whose bonds the defect changes most, or one of several such, which is on or near a site of its own, 1.8 Å from the nearest part of the defect", "neighbours_in_r²SCAN": "3 C at 1.86 to 2.10 Å and 1 Be at 2.44 Å", "Bader_charge_in_r²SCAN_e": 1.9, "against": "the line of Si on the same kind of site in the perfect crystal", "shift_eV": {"r²SCAN": 0.59, "HSE06": 0.67, "PBEsol": 0.62}, "shift_from_the_mean_line_of_all_its_sites_eV": {"r²SCAN": 0.61, "HSE06": 0.68, "PBEsol": 0.64}, "agreement_between_methods": "The three methods agree on the sign. They span 0.08 eV, or 13% of their mean size.", "parts_in_r²SCAN_eV": {"initial_state": 1.07, "screening": -0.48}, "alignment_and_images_included_in_r²SCAN_eV": 0.64, "reference_sites_in_r²SCAN": [{"share": 0.5, "neighbours": "4 C at 1.88 to 1.89 Å", "Bader_charge_e": 2.74, "shift_from_the_mean_eV": -0.02}, {"is_this_atom's": true, "share": 0.5, "neighbours": "4 C at 1.89 to 1.90 Å", "Bader_charge_e": 2.73, "shift_from_the_mean_eV": 0.02}]}, {"line": "C 1s", "atom": "C5", "which": "the C whose bonds the defect changes most, or one of several such, which is on or near a site of its own, 1.8 Å from the nearest part of the defect", "neighbours_in_r²SCAN": "1 Be at 1.84 Å and 4 Si at 1.89 to 1.93 Å", "Bader_charge_in_r²SCAN_e": -2.89, "against": "the line of C on the same kind of site in the perfect crystal", "shift_eV": {"r²SCAN": 1.38, "HSE06": 1.39, "PBEsol": 1.33}, "shift_from_the_mean_line_of_all_its_sites_eV": {"r²SCAN": 1.35, "HSE06": 1.36, "PBEsol": 1.3}, "agreement_between_methods": "The three methods agree on the sign. They span 0.06 eV, or 4% of their mean size.", "parts_in_r²SCAN_eV": {"initial_state": 1.57, "screening": -0.19}, "alignment_and_images_included_in_r²SCAN_eV": 0.64, "reference_sites_in_r²SCAN": [{"is_this_atom's": true, "share": 0.5, "neighbours": "4 Si at 1.88 to 1.90 Å", "Bader_charge_e": -2.73, "shift_from_the_mean_eV": -0.03}, {"share": 0.5, "neighbours": "4 Si at 1.89 Å", "Bader_charge_e": -2.73, "shift_from_the_mean_eV": 0.03}]}], "structure_in_r²SCAN": {"shape": "One Be lies between the sites, with 3 C at 1.83 to 1.84 Å and 6 Si at 2.20 to 2.44 Å. A 4-fold site of C is empty, 1.88 Å from the Be. The empty site of C is of kind 2 of 2, which has 4 Si at 1.89 Å in the perfect crystal.", "largest_force_eV_per_Å": 0.02, "triplet_above_the_closed_shell_at_this_structure_and_k_point_eV": 0.72, "nearest_and_most_shifted_atoms": {"columns": "atom, x, y and z (Å from the defect's middle), Bader charge (e), and initial-state shift (eV; Be 1s, C 1s and Si 2p) from its own site in the perfect crystal, or for one of the defect's own atoms from its reference", "rows": ["Si2 -1.562 0.289 1.080 +1.90 +1.07", "C3 -1.477 -1.661 0.316 -2.78 +1.81", "C4 1.482 -1.820 0.292 -2.88 +1.63", "C5 -0.014 -0.965 -2.180 -2.89 +1.57", "Si6 -0.216 2.595 1.075 +1.97 +0.64", "Si7 1.632 -0.042 0.942 +2.06 +1.32", "Si8 0.054 0.861 -1.689 +2.04 +1.21", "Si9 1.600 -1.877 -1.651 +2.74 +1.18", "Si10 -1.640 -1.823 -1.612 +2.74 +1.13", "Si11 -0.045 -2.743 1.022 +2.73 +1.11", "C12 1.423 3.442 0.355 -2.64 +1.01", "C13 -1.538 1.741 -2.126 -2.68 +1.12", "C14 1.472 0.009 2.817 -2.67 +1.17", "C15 -3.152 0.920 0.345 -2.72 +0.69", "C16 3.079 0.881 0.315 -2.72 +0.91"]}, "references": {"Be_Si(-2)": "One Be lies on a 4-fold site of Si, with 4 C at 1.90 to 1.91 Å. The site of Si that holds Be is of kind 2 of 2, which has 4 C at 1.89 to 1.90 Å in the perfect crystal."}, "primitive_cell_Å": ["3.0779 0.0000 0.0000", "-1.5390 2.6655 0.0000", "0.0000 0.0000 10.0772"], "supercell_matrix": [[0, 4, 0], [2, -1, -1], [-5, -2, 0]], "nearest_image_Å": 12.3}, "run_times": ["r²SCAN relaxation in VASP, with core levels and a triplet's single point, 2 runs (160 atoms): 433 to 1,195 s each on 16 vCPUs (AMD EPYC, Intel Xeon).", "r²SCAN relaxation of the perfect cell in VASP, with core levels and Bader charges (160 atoms): 369 s on 16 vCPUs (AMD EPYC).", "r²SCAN single point in VASP, and its Bader charges in critic2, 3 runs (160 atoms): 214 to 241 s each on 16 vCPUs (AMD EPYC, Intel Xeon).", "r²SCAN single points without a core hole and with each, in VASP, from a semilocal warm-up, 4 runs (160 atoms): 379 to 752 s each on 16 vCPUs (AMD EPYC, Intel Xeon).", "HSE06 single point without a core hole, in VASP, from a semilocal warm-up, 3 runs (160 atoms): 555 to 651 s each on 16 vCPUs (AMD EPYC, Intel Xeon).", "HSE06 single point with a core hole, in VASP, from a semilocal warm-up, 8 runs (160 atoms): 361 to 922 s each on 16 vCPUs (AMD EPYC, Intel Xeon).", "PBEsol single points without a core hole and with each, in VASP, from a semilocal warm-up, 4 runs (160 atoms): 191 to 345 s each on 16 vCPUs (AMD EPYC).", "PBEsol single point without a core hole, in VASP, from a semilocal warm-up (160 atoms): 72 s on 16 vCPUs (AMD EPYC)."]}